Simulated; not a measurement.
{"formula": "HfZr2As2", "space_group": "P4/mbm", "property": "orbital make-up of the electronic states", "method": {"name": "r²SCAN, with Löwdin's projections of the states", "program": "our DFT code", "known_error": "In our tests on 61 crystals, our DFT code and VASP agreed within 0.05 eV on a centre and 1 point on a share nine times in ten, but another choice of orbitals often changes a share by 10 to 60% of itself, and typically moves a centre by 0.1 eV, or by 0.3 for an early metal's d and 0.7 for a metal's p."}, "notes": ["Our DFT code projects the states on free atoms' orbitals, made orthogonal by Löwdin's method, and our own script averages over energy, so counts and shares are approximate.", "A shell's centre is the mean energy of the middle 80% of its filled states, over all its element's atoms, and its marks are the means around their 10% and 90% points. Its count includes its share of the bonds, so a formally empty shell has one too.", "Energies are from the Fermi level, and states are counted down to −17 eV. A shell may have gaps between its marks, so its centre is a mean and needn't be a level. Weight in a distant band can pull a mark far out, and the centre too.", "Densities of states are of both spins, and are converged to about 5%, except beside narrow peaks and in dips. Those at the Fermi level are averaged over about 0.1 eV, so beside a steep edge they take in its tail.", "The rest of the states lies in shells that aren't named, such as most elements' outer s, or in no orbital, as between the atoms. Most metals' empty p shells aren't projected on, so their neighbours' counts and shares take in part of that weight.", "These states are calculated without spin–orbit coupling, which would split Hf 5d."], "structure": {"cell": {"a": 7.222, "c": 3.673}, "sites": [["Hf", "2a", 0, 0, 0], ["Zr", "4h", 0.1567, 0.6567, 0.5], ["As", "4g", 0.355, 0.855, 0]], "relaxed_in": "r²SCAN", "starting_structure": "a calculated one from the Alexandria database"}, "values": {"filled_shells": {"Hf 5d": {"electrons_per_atom": 3.1, "centre_eV": -2.32, "lower_mark_eV": -7.0, "upper_mark_eV": -0.5}, "Zr 4d": {"electrons_per_atom": 3.2, "centre_eV": -2.72, "lower_mark_eV": -7.5, "upper_mark_eV": -0.6}, "As 4s": {"electrons_per_atom": 1.5, "centre_eV": -12.31, "lower_mark_eV": -13.2, "upper_mark_eV": -10.1}, "As 4p": {"electrons_per_atom": 3.7, "centre_eV": -4.46, "lower_mark_eV": -6.2, "upper_mark_eV": -2.5}}, "states_at_the_fermi_level_per_eV_per_atom": 0.37, "mean_states_per_eV_per_atom_in_ranges_from_the_fermi_level": {"−1.5 to 0 eV": 0.53, "−0.3 to 0 eV": 0.31, "0 to 0.3 eV": 0.62, "0 to 1.5 eV": 0.68}, "shares_at_the_fermi_level_percent": {"Zr 4d": 49, "Hf 5d": 36, "As 4p": 8, "As 4s": 1, "the rest": 6}, "states_at_the_fermi_level_per_eV_per_atom_of_its_element": {"Hf 5d": 0.66, "Zr 4d": 0.45, "As 4s": 0.011, "As 4p": 0.076}}, "ground_state": {"method": "r²SCAN", "program": "our DFT code", "energy_above_hull_meV_per_atom": 42, "magnetic_order": "none"}, "notes_on_the_results": {"notes": ["Within 1.5 eV of the Fermi level the density of states, per eV and atom and averaged over about 0.1 eV, is highest (1.05) at −1.10 eV. It stays above half of that from −1.28 to −0.63 eV. Within 1.5 eV of the Fermi level it is lowest (0.18) at the lower end of that range."]}, "run_times": {"this_property": ["Our DFT code, r²SCAN single point with density of states (10 atoms, 250 k-points, 1,458-point k-mesh for the density of states): 18 s on 16 vCPUs (AMD EPYC)."]}}